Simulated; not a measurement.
{"formula": "TiMoP2", "space_group": "Imm2", "property": "electric field gradients and quadrupole couplings", "method": {"name": "r²SCAN", "program": "dft", "known_error": "In our tests on 74 crystals, 83 quadrupole couplings of various elements lay typically 10% from the measured ones, and within 25% four times in five, though small ones can be far off."}, "notes": ["The gradients are for atoms at rest. Vzz is the tensor's principal value of largest size. A coupling is the size of eQVzz/h, for the isotope's tabulated quadrupole moment Q (Stone, IAEA, INDC(NDS)-0833, 2021). A site's number counts its element's sites in the structure's order."], "caution": "Some of these results are doubtful; see the notes after them.", "structure": {"cell": {"a": 3.2, "b": 3.302, "c": 11.151}, "sites": [["Ti", "2a", 0, 0, 0], ["Mo", "2b", 0, 0.5, 0.246], ["P", "2a", 0, 0, 0.5807], ["P", "2b", 0, 0.5, 0.8323]], "relaxed_in": "r²SCAN", "starting_structure": "a guess, made by putting other elements into another crystal's structure, and relaxing or resizing it with learned potentials"}, "values": {"sites": {"Ti": {"Vzz_1e21_V_per_m2": 2.31, "asymmetry": 0.53, "Vzz_axis": "along c", "isotope": "49Ti", "quadrupole_coupling_size_MHz": 13.8, "highest_NQR_line_MHz": 2.87}, "Mo": {"Vzz_1e21_V_per_m2": -4.75, "asymmetry": 0.89, "isotope": "95Mo", "quadrupole_coupling_size_MHz": 2.53, "highest_NQR_line_MHz": 0.681}, "P1": {"Vzz_1e21_V_per_m2": 2.44, "asymmetry": 0.58}, "P2": {"Vzz_1e21_V_per_m2": 0.91, "asymmetry": 1.0}}}, "ground_state": {"method": "r²SCAN", "program": "dft", "energy_above_hull_meV_per_atom": 31, "magnetic_order": "none"}, "notes_on_the_results": {"notes": ["At Mo, P1 and P2, a coarser mesh of k-points may change the gradient by up to a quarter, or by 0.04 × 10²¹ V/m² where it is small.", "Where the asymmetry is near 1, Vzz's sign and axis say little.", "The remaining notes are on the crystal's structure and ground state.", "Learned potentials relaxed some other structures of this formula and put them higher, and DFT didn't calculate them, so one may still be lower."]}, "run_times": {"this_property": ["r²SCAN single point with electric field gradients, 2 runs (4 atoms): 15 s (7,776 k-points) and 27 s (18,432 k-points) on 16 vCPUs (AMD EPYC)."]}}